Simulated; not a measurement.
{"defect": "Fe in place of Ga", "passivant": "H", "place": "3.4 Å into the GaN from interface 1, the Ga face, (0001), of GaN under Al₂O₃", "stack": "Al₂O₃ on GaN(0001)", "series": ["H beside an impurity on one Ga site of GaN (at Ga110) in a stack of Al₂O₃ on GaN(0001), by the impurity"], "model": "The clean cell has 285 atoms and is 11.5 × 11.5 Å in the plane. It repeats 13 Å of GaN and 11 Å of amorphous Al₂O₃, with no vacuum. The cell is a periodic stack of 13 Å of GaN(0001), at its own r²SCAN lattice in the plane, and 11 Å of amorphous Al₂O₃, of about 3.2 g/cm³. The channel's two faces have 14 Ga–O, 12 N–Al, 3 N–H and 1 Ga–H bonds. The film has just enough oxygen to close every shell. The learned potentials NEP89 and PET-MAD melted the film and cooled it over about 110 ps, with restraints that kept the faces' chosen bonds, the layers and a small dipole, and hindered its crystallising. It was chosen from several such quenches for a clean gap and a weak field in the channel, in r²SCAN. r²SCAN made and undid 24 defects in it, to let it settle, and relaxed its atoms and its period. A real interface has many local structures, and this is only one model. The disorder of so small a cell leaves a built-in field of about 0.9 V/nm in the film, in HSE06, which shifts its levels with depth. The Al₂O₃ has partly ordered, following the crystal, with its O in five planes, so it is no true glass, though its band edges are taken as the glass's.", "method": "Plane-wave PAW DFT in our DFT code, with waves that fade out about a cutoff of 510 eV and end at 561, the one k-point (¼, ¼, ¼) and 0.01 eV of Gaussian smearing. The meta-GGA r²SCAN and the screened hybrid HSE06 each relaxed all the atoms, at a fixed lattice. The learned potential PET-MAD, which knows no charge, relaxed 52 starts of the bare defect and 86 with the passivant, and proposed their forms. Rough neutral single points, and then the relaxed states' orbitals, suggested which charges could be stable with the Fermi level between about -0.3 and 3.5 eV on HSE06's scale below. No charge past ±4 was tried, nor past ±2 in a cell that differs from the clean one only by an O atom or an added H. r²SCAN relaxed the likeliest forms, and any that were built by rule, with the charge +4, +3, +2, +1, 0, −1, −2, −3 or −4 when bare and +4, +3, +2, +1, 0, −1, −2, −3 or −4 with the passivant. In each charge that the bare defect or the passivated one held, it also relaxed any new form among the lowest two that another learned potential found from those forms and 32 or more distortions. For the bare and the passivated defect that search had two rounds, whose starts and forms are counted together, repeats included. The second had more and other distortions, and handed up to twice as many forms to r²SCAN. HSE06 relaxed the lowest of them, and further starts. Each charge's lowest state was then solved again with a free spin and a search for lower electronic states. A charge counts only if it stays at the defect, and its periodic images are removed by this study's own solution of Komsa and Pasquarello's model for layered dielectrics. The single points are only of the charges that HSE06 holds. So small a cell can't show a shallow level. A layer's band edges are calculated apart, in the same functional on a k-mesh, and lined up by the potential at its inner atoms. They are the bulk material's, and lack a thin layer's confinement, though a monolayer's are those of the lone sheet. A crystal's have r²SCAN's shift from spin–orbit coupling, which nothing else has, and a glass's lie in the tails of its bands. No energy has vibrations or temperature.", "known_errors": "Against 10 measured activation energies of H₂'s reaction with dangling bonds and of the H's loss, with zero-point terms, HSE06 was 0.35 eV off on average (16% of their size). That missed our marks, but beat predicting no change between like cases. The others' mean misses were: HISS 0.36 eV (17%), r²SCAN 0.39 eV (18%). At the Si and Ge of a channel, its barriers counted from H₂ in the gas were on average 0.33 eV too low (21%), and its energies to free an H atom 0.48 eV too high (18%). Some of the measured barriers count from H₂ dissolved in the oxide, which could move that first error by 0.1 eV (6%) either way. Those are all in Si, SiGe, SiC or SiO₂, and no other material's, passivant's or step's energy was checked. r²SCAN's anharmonic X–H stretches were on average 2.6% from 12 measured ones, some of them on free surfaces. That failed our check, as it did no better between like cases than predicting no change. Against 10 measured levels of dangling bonds at Si and SiC under SiO₂, HSE06 was 0.58 eV off on average (28% of the gap). That failed our check, as it did no better between like cases than predicting no change. On Si its +1/0 levels were on average 0.31 eV too low (28%), and its 0/−1 levels 0.13 eV too high (12%). On SiC those of a C adatom over a second-layer C, which may not be the measured centre, were 2.01 eV too high (62%). On the hollow site, which was tried afterwards, its +1/0 level was 0.43 eV too low (13%), and its 0/−1 level 0.92 eV too high (28%). Against 46 measured levels of main-group defects in bulk crystals, placed in the middle of such stacks' channels, HSE06 gave a value for 43, and was 0.13 eV off on average (7% of the gap). That missed our marks, but beat predicting no change between like cases. Against 24 measured levels of transition metals placed likewise, HSE06 was 0.18 eV off on average (13% of the gap). That passed our check. Against 9 measured levels in insulators, which are less surely assigned, HSE06 gave a value for 7, and was 0.54 eV off on average (8% of the insulator's calculated gap), mostly too low. That missed our marks, but beat predicting no change between like cases. Against 36 measured valence offsets at insulators, HSE06 was 0.73 eV off on average (36% of their size), mostly too low. That missed our marks, but beat predicting no change between like cases. HSE06's isotropic hyperfine couplings were a median of 22% from 9 measured ones. That missed our marks, but beat predicting no change between like cases. This stack's HSE06 barrier for holes from GaN into amorphous Al₂O₃, at its (0001) face, is 0.65 eV (60%) under the median of 5 laboratories' measurements, which span 1.4 eV. This stack's HSE06 barrier for holes from GaN into amorphous Al₂O₃, at its (000-1) face, is 0.56 eV (28%) under one laboratory's measurement. This stack's HSE06 barrier for electrons from GaN into amorphous Al₂O₃, at its (0001) face, is 0.40 eV (18%) under one laboratory's measurement. A 4×4 k-mesh moved r²SCAN's formation energies of seven defects by up to 0.03 eV (about 1%) in a stack on Si that is 12 Å wide, and a Si vacancy's by 0.18 eV (about 5%) in one of 11 Å. The search for forms had one round unless the method says two, and it can miss a lower one, above all in a glass. After one round, a harder search put some charge over 0.1 eV lower in r²SCAN in 18 of 70 random defects, by 0.55 eV on average (19% of those formation energies) and up to 1.3. After two, a third round did so in 8 of 50 others, by 0.47 eV on average (23% of those formation energies) and up to 1.0. A state with fewer than two unpaired electrons had our DFT code's light search for lower electronic states, and its standard one lowered none of 180 such states. In 139 defects, VASP's r²SCAN levels on the same structures differed by 0.02 eV on average (0.8% of the first layer's HSE06 gap). In 73 cases drawn at random, a wider search from another seed found a passivated form over 0.1 eV lower in r²SCAN for 21, by up to 3.44 eV (74% of its binding energy). In 69 cases, VASP's r²SCAN binding energy on the same structures differed by 0.03 eV on average (0.5%).", "notes": ["In HSE06's charge +1 the passivant isn't bonded to Fe286, as it is in the rest. A level between the two sorts moves the passivant, which may have a barrier.", "The lone interstitial: In HSE06's charge +1 it brings the new bonds N14–Ga59 and N74–H286. In HSE06's charge −1 it brings the new bonds Ga46–H286, Ga48–H286 and Ga58–H286.", "Bare: At a level outside the gap of GaN, one of the two charges would in time give its carrier to those bands. It stays at the defect here, since this thin cell's gap is wider or its own atoms hold it.", "With the passivant: In charge +1 it lies 1.8 Å into the GaN from interface 1, the Ga face, (0001), of GaN under Al₂O₃."], "conventions": "Edges, levels and orbitals count from each functional's own valence edge of GaN, where that layer comes nearest to the bare defect, though a lone interstitial inside that layer counts from the edge at its own place. A built-in field makes that edge vary with depth, which moves any energy that changes the charge. A binding energy is what it takes to remove the passivant, and a reaction energy is negative where passivation gives energy off. An energy at an edge or at mid-gap has the Fermi level there in GaN, and each defect in its lowest held charge. Atoms keep their numbers in the clean stack, added ones follow those, and z runs across the layers. Each near atom is at its periodic image nearest the defect, so a bond may cross the cell's edge. An IAO charge is an atom's charge in our DFT code's intrinsic atomic orbitals.", "band_edges_eV": {"HSE06": {"GaN": {"valence": 0.0, "conduction": 3.21}, "amorphous Al₂O₃": {"valence": -0.39, "conduction": 5.04}}, "HISS": {"GaN": {"valence": 0.0, "conduction": 4.06}, "amorphous Al₂O₃": {"valence": -0.64, "conduction": 5.87}}, "TASK": {"GaN": {"valence": 0.0, "conduction": 3.11}, "amorphous Al₂O₃": {"valence": -0.24, "conduction": 5.88}}, "r²SCAN": {"GaN": {"valence": 0.0, "conduction": 2.36}, "amorphous Al₂O₃": {"valence": -0.13, "conduction": 4.24}}, "G₀W₀ from HSE06, in the bulk crystal, on HSE06's scale, with no like correction to the defect's levels": {"known_error": "G₀W₀'s edges aren't shown to be better than the hybrids'. It has no vertex terms or vibrations, its gap of Si is 1.41 eV, or 26% over the 1.12 measured at room temperature, and a start from r²SCAN made seven crystals' gaps 6 to 15% narrower.", "GaN": {"valence": -0.8, "conduction": 3.11}}}, "binding_energy_eV": {"against a free H atom": {"with both in charge +1": {"HSE06": 3.28, "HISS": 3.75, "r²SCAN": 2.72}, "with both in charge 0": {"HSE06": 1.85, "HISS": 2.13, "r²SCAN": 1.73}, "at the valence edge": {"HSE06": 3.26, "HISS": 3.67, "r²SCAN": 2.72}, "at mid-gap": {"HSE06": 1.85, "HISS": 2.13, "r²SCAN": 1.73}, "at the conduction edge": {"HSE06": 1.3, "HISS": 0.82, "r²SCAN": 1.73}}, "against interstitial H, as found at one place 5.1 Å into the GaN": {"at the valence edge, where HSE06 gives that the charge +1": {"HSE06": 0.2, "r²SCAN": 0.2}, "at mid-gap, where HSE06 gives that the charge +1": {"HSE06": 0.39, "r²SCAN": 0.39}, "at the conduction edge, where HSE06 gives that the charge −1": {"HSE06": 0.77, "r²SCAN": 1.35}}}, "reaction_energy_at_mid-gap_eV": {"exchanging atoms with H₂ molecules": {"HSE06": 0.42, "HISS": 0.13, "r²SCAN": 0.61}}, "effect on the gap of GaN": {"bare, it has a deep level in the gap; with the passivant, it has a deep level in the gap": ["HSE06", "HISS", "TASK"], "bare, it is neutral across the gap; with the passivant, it has a deep level in the gap": ["r²SCAN"]}, "lowest_held_charges_as_the_Fermi_level_rises_through_that_gap": {"bare": {"HSE06": ["0", "−1"], "HISS": ["0", "−1"], "TASK": ["0", "−1"], "r²SCAN": ["0"]}, "passivated": {"HSE06": ["+1", "0"], "HISS": ["+1", "0"], "TASK": ["+1", "0"], "r²SCAN": ["+1", "0"]}}, "charge_transition_levels_eV": {"bare": {"+1/0": {"HSE06": -0.03, "HISS": -0.08, "TASK": -0.2, "r²SCAN": 0.0}, "0/−1": {"HSE06": 2.67, "HISS": 2.74, "TASK": 2.98, "r²SCAN": 2.43}}, "passivated": {"+1/0": {"HSE06": 1.41, "HISS": 1.55, "TASK": 1.56, "r²SCAN": 0.99}}}, "agreement_of_the_functionals": {"spread_of_the_binding_energy_at_mid-gap": "0.40 eV, or 22% of HSE06's binding energy", "all_give_the_reaction_with_the_elements_one_sign": true}, "bare_at_mid-gap_in_HSE06": [{"charge": "0", "net_spin_moment_mu_B": 5, "atoms": [{"atom": "Fe286", "bonds_angstrom": {"N94": 1.963, "N98": 1.969, "N91": 1.971, "N125": 1.981}, "bond_angles_degrees": [107.0, 108.2, 109.4, 109.5, 110.8, 111.8], "iao_charge": 1.66}], "new_bonds_angstrom": {"N91–Fe286": 1.97, "N94–Fe286": 1.96, "N98–Fe286": 1.97, "N125–Fe286": 1.98}, "largest_move_of_a_host_atom_angstrom": {"within 5 Å": 0.02, "beyond": 0.01}, "hirshfeld_spins": {"Fe286": 4.06}, "hyperfine_couplings_MHz": [{"atom": "Fe286", "isotope": "Fe-57", "isotropic": -20.1, "principal_values": [-20.1, -20.0, -20.0]}, {"atom": "Ga139", "isotope": "Ga-69", "isotropic": 11.6, "principal_values": [10.2, 11.3, 13.5]}, {"atom": "N94", "isotope": "N-14", "isotropic": 5.0, "principal_values": [3.9, 4.1, 7.0]}, {"atom": "N98", "isotope": "N-14", "isotropic": 5.1, "principal_values": [4.0, 4.2, 7.0]}], "localised_orbitals": [{"eV": 3.53, "spin": "down", "filling": 0.0, "share_on_the_near_atoms": 0.96, "largest_shares": {"Fe286": 0.81}}, {"eV": 3.55, "spin": "down", "filling": 0.0, "share_on_the_near_atoms": 0.95, "largest_shares": {"Fe286": 0.79}}, {"eV": 3.69, "spin": "down", "filling": 0.0, "share_on_the_near_atoms": 0.84, "largest_shares": {"Fe286": 0.61}}], "included_correction_for_periodic_images_eV": 0.0}], "passivated_in_HSE06": [{"charge": "+1", "net_spin_moment_mu_B": 5, "atoms": [{"atom": "Fe286", "bonds_angstrom": {"N94": 1.945, "N98": 1.951, "N91": 1.951, "N125": 2.139}, "bond_angles_degrees": [106.8, 107.9, 108.7, 109.2, 110.9, 113.4], "iao_charge": 1.67}, {"atom": "H287", "bonds_angstrom": {"N125": 1.069, "Ga136": 1.945}, "bond_angles_degrees": [83.7], "iao_charge": 0.33}], "new_bonds_angstrom": {"N91–Fe286": 1.95, "N94–Fe286": 1.95, "N98–Fe286": 1.95, "N125–Fe286": 2.14, "N125–H287": 1.07, "Ga136–H287": 1.95}, "largest_move_of_a_host_atom_angstrom": {"within 5 Å": 0.21, "beyond": 0.07}, "hirshfeld_spins": {"Fe286": 4.07}, "hyperfine_couplings_MHz": [{"atom": "Fe286", "isotope": "Fe-57", "isotropic": -18.5, "principal_values": [-19.1, -18.2, -18.1]}, {"atom": "H287", "isotope": "H-1", "isotropic": 7.3, "principal_values": [4.7, 4.8, 12.5]}, {"atom": "Ga107", "isotope": "Ga-69", "isotropic": 8.1, "principal_values": [6.6, 7.4, 10.4]}, {"atom": "N98", "isotope": "N-14", "isotropic": 5.2, "principal_values": [4.1, 4.3, 7.3]}], "localised_orbitals": [{"eV": 2.67, "spin": "down", "filling": 0.0, "share_on_the_near_atoms": 0.95, "largest_shares": {"Fe286": 0.8}}, {"eV": 2.69, "spin": "down", "filling": 0.0, "share_on_the_near_atoms": 0.95, "largest_shares": {"Fe286": 0.78}}, {"eV": 2.94, "spin": "down", "filling": 0.0, "share_on_the_near_atoms": 0.92, "largest_shares": {"Fe286": 0.76}}], "included_correction_for_periodic_images_eV": 0.12}, {"charge": "0", "net_spin_moment_mu_B": 4, "atoms": [{"atom": "Fe286", "bonds_angstrom": {"H287": 1.886, "N94": 1.937, "N125": 1.943, "N91": 1.946}, "bond_angles_degrees": [86.8, 90.3, 97.5, 117.6, 119.0, 123.2], "iao_charge": 1.27}, {"atom": "H287", "bonds_angstrom": {"N98": 1.017, "Fe286": 1.886}, "bond_angles_degrees": [172.8], "iao_charge": 0.23}], "new_bonds_angstrom": {"N91–Fe286": 1.95, "N94–Fe286": 1.94, "N98–H287": 1.02, "N125–Fe286": 1.94, "Fe286–H287": 1.89}, "largest_move_of_a_host_atom_angstrom": {"within 5 Å": 0.3, "beyond": 0.05}, "hirshfeld_spins": {"Fe286": 3.5}, "hyperfine_couplings_MHz": [{"atom": "Fe286", "isotope": "Fe-57", "isotropic": -24.4, "principal_values": [-34.2, -19.6, -19.3]}, {"atom": "Ga139", "isotope": "Ga-69", "isotropic": 17.6, "principal_values": [16.1, 17.6, 19.1]}, {"atom": "H287", "isotope": "H-1", "isotropic": 0.2, "principal_values": [-9.2, -9.1, 19.0]}, {"atom": "Ga136", "isotope": "Ga-69", "isotropic": 11.3, "principal_values": [10.0, 11.1, 12.8]}], "localised_orbitals": [{"eV": 0.15, "spin": "up", "filling": 1.0, "share_on_the_near_atoms": 0.69, "largest_shares": {"Fe286": 0.2, "N94": 0.18, "N91": 0.12, "N125": 0.1}}, {"eV": 0.41, "spin": "down", "filling": 1.0, "share_on_the_near_atoms": 0.92, "largest_shares": {"Fe286": 0.66}}, {"eV": 4.75, "spin": "down", "filling": 0.0, "share_on_the_near_atoms": 0.89, "largest_shares": {"Fe286": 0.69}}, {"eV": 4.77, "spin": "down", "filling": 0.0, "share_on_the_near_atoms": 0.85, "largest_shares": {"Fe286": 0.65}}, {"eV": 4.8, "spin": "down", "filling": 0.0, "share_on_the_near_atoms": 0.83, "largest_shares": {"Fe286": 0.63}}], "included_correction_for_periodic_images_eV": 0.0, "near_atoms_angstrom": {"H287": [0.82, 0.27, -0.38], "Fe286": [-0.82, -0.27, 0.38], "N98": [1.75, 0.53, -0.68], "N91": [-1.62, 1.24, -0.55], "N94": [-0.72, -1.96, -0.56], "N125": [-0.27, -0.19, 2.24], "Ga114": [2.89, -0.84, 0.06], "Ga107": [1.99, 2.28, 0.11], "Ga83": [1.56, 0.47, -2.61], "N65": [-0.23, -0.07, -3.13], "Ga143": [1.48, 0.42, 2.73], "Ga109": [0.63, -3.13, 0.11], "Ga120": [-3.37, 0.71, 0.1], "Ga136": [-1.57, 1.1, 2.89], "Ga119": [-2.48, -2.44, 0.11], "Ga139": [-0.71, -1.98, 2.84], "N105": [-3.76, -1.1, -0.56], "N135": [-3.31, 0.71, 2.06], "N134": [-2.46, -2.45, 2.08]}}], "hydrogen's_vibrations_in_r²SCAN": {"charge": "0", "harmonic_modes_of_its_H_with_all_other_atoms_held_per_cm": [829, 870, 3086], "their_zero_point_energy_eV": {"H": 0.297, "D": 0.21}}, "higher_forms_with_the_passivant": {"charge +1": {"r²SCAN": [{"eV_higher": 0.3, "net_spin_moment_mu_B": 5, "new_bonds_angstrom": {"Ga77–H287": 1.93, "N91–Fe286": 1.98, "N92–H287": 1.01, "N94–Fe286": 1.96, "N98–Fe286": 1.98, "N125–Fe286": 1.97}, "broken_bonds_angstrom": {"Ga77–N92": 2.87}}, {"eV_higher": 0.33, "net_spin_moment_mu_B": 5, "new_bonds_angstrom": {"N91–H287": 1.04, "N94–Fe286": 1.91, "N98–Fe286": 1.97, "N125–Fe286": 1.92, "Fe286–H287": 1.91}}, {"eV_higher": 0.39, "net_spin_moment_mu_B": 5, "new_bonds_angstrom": {"N91–H287": 1.04, "N94–Fe286": 1.96, "N98–Fe286": 1.92, "N125–Fe286": 1.92, "Fe286–H287": 1.89}}, {"eV_higher": 0.52, "net_spin_moment_mu_B": 3, "new_bonds_angstrom": {"N91–Fe286": 1.85, "N94–Fe286": 1.85, "N98–H287": 1.02, "N125–Fe286": 1.84, "Fe286–H287": 1.9}}, {"eV_higher": 0.98, "net_spin_moment_mu_B": 3, "new_bonds_angstrom": {"N91–Fe286": 1.94, "N94–Fe286": 1.89, "N98–Fe286": 1.9, "N125–Fe286": 2.37, "N125–H287": 1.06}}, {"eV_higher": 1.17, "net_spin_moment_mu_B": 1, "new_bonds_angstrom": {"N91–Fe286": 1.89, "N94–Fe286": 1.89, "N98–Fe286": 1.89, "N125–Fe286": 2.32, "N125–H287": 1.06}}, {"eV_higher": 1.27, "net_spin_moment_mu_B": 1, "new_bonds_angstrom": {"N91–Fe286": 1.83, "N94–Fe286": 1.84, "N98–H287": 1.02, "N125–Fe286": 1.83, "Fe286–H287": 1.9}}, {"eV_higher": 1.3, "net_spin_moment_mu_B": 1, "new_bonds_angstrom": {"N91–H287": 1.02, "N94–Fe286": 1.8, "N98–Fe286": 1.84, "N125–Fe286": 1.84, "Fe286–H287": 1.91}}, {"eV_higher": 1.52, "net_spin_moment_mu_B": 3, "new_bonds_angstrom": {"Ga77–H287": 1.92, "N91–Fe286": 1.96, "N92–H287": 1.01, "N94–Fe286": 1.95, "N98–Fe286": 1.97, "N125–Fe286": 1.96}, "broken_bonds_angstrom": {"Ga77–N92": 2.89}}]}, "charge 0": {"r²SCAN": [{"eV_higher": 0.09, "net_spin_moment_mu_B": 4, "new_bonds_angstrom": {"N91–Fe286": 1.93, "N94–H287": 1.03, "N98–Fe286": 1.93, "N125–Fe286": 1.94, "Fe286–H287": 1.85}}, {"eV_higher": 0.54, "net_spin_moment_mu_B": 4, "new_bonds_angstrom": {"N91–Fe286": 1.94, "N94–Fe286": 1.96, "N98–Fe286": 1.94, "N125–H287": 1.03}}, {"eV_higher": 0.63, "net_spin_moment_mu_B": 4, "new_bonds_angstrom": {"N91–Fe286": 1.95, "N94–Fe286": 1.94, "N98–H287": 1.03, "N125–Fe286": 1.95}}, {"eV_higher": 1.01, "net_spin_moment_mu_B": 2, "new_bonds_angstrom": {"N91–Fe286": 1.92, "N94–Fe286": 1.93, "N98–H287": 1.03, "N125–Fe286": 1.9, "Fe286–H287": 1.85}}, {"eV_higher": 1.44, "net_spin_moment_mu_B": 4, "new_bonds_angstrom": {"Ga77–H287": 1.91, "N91–Fe286": 2.04, "N92–H287": 1.01, "N94–Fe286": 2.04, "N98–Fe286": 2.05, "N125–Fe286": 2.04}, "broken_bonds_angstrom": {"Ga77–N92": 2.85}}, {"eV_higher": 2.3, "net_spin_moment_mu_B": 0, "new_bonds_angstrom": {"N91–Fe286": 1.9, "N94–Fe286": 2.03, "N98–Fe286": 1.9, "N125–Fe286": 1.92, "Fe286–H287": 1.46}}, {"eV_higher": 2.43, "net_spin_moment_mu_B": 0, "new_bonds_angstrom": {"N91–H287": 1.05, "N94–Fe286": 1.85, "N98–Fe286": 1.86, "N125–Fe286": 1.87, "Fe286–H287": 1.72}}, {"eV_higher": 2.51, "net_spin_moment_mu_B": 0, "new_bonds_angstrom": {"N91–Fe286": 1.86, "N94–Fe286": 1.85, "N98–H287": 1.05, "N125–Fe286": 1.87, "Fe286–H287": 1.71}}, {"eV_higher": 3.0, "net_spin_moment_mu_B": 0, "new_bonds_angstrom": {"N91–Fe286": 1.99, "N94–Fe286": 2.02, "N98–H287": 1.06, "N125–Fe286": 1.86, "Fe286–H287": 1.67}}]}}, "charges_tried_and_not_held_with_the_passivant": {"r²SCAN": {"−3": "an electron lay in the stack's own empty states, wholly or in part", "−4": "an electron lay in the stack's own empty states, wholly or in part"}}, "run_times": ["r²SCAN relaxation in our DFT code, 30 runs (285 to 286 atoms): 75 to 786 s each on 16 vCPUs (AMD EPYC, AMD EPYC 9755, AMD EPYC 9R45, Intel Xeon, Intel Xeon 6975P-C).", "search of the defect's forms with the learned potential PET-MAD, 6 runs (285 to 286 atoms): 179 to 701 s each on 16 vCPUs (AMD EPYC).", "r²SCAN single point with a search for lower states in our DFT code, 4 runs (285 to 286 atoms): 141 to 457 s each on 16 vCPUs (AMD EPYC, AMD EPYC 9755, Intel Xeon).", "r²SCAN rough single points on the proposed forms in our DFT code, 19 runs (285 to 286 atoms): 81 to 382 s each on 16 vCPUs (AMD EPYC, AMD EPYC 9755, Intel Xeon, Intel Xeon 6975P-C, Intel Xeon Platinum 8259CL).", "r²SCAN relaxation in our DFT code, 154 runs (285 to 286 atoms): 12 to 50 s each on one H100.", "relaxations with a learned potential, and not DFT, 25 runs (285 to 286 atoms): 6 to 18 s each on one shared H100.", "r²SCAN single point with a search for lower states in our DFT code, 10 runs (285 to 286 atoms): 21 to 40 s each on one H100.", "HSE06 relaxation in our DFT code, 4 runs (285 to 286 atoms): 310 to 690 s each on 16 vCPUs (AMD EPYC, Intel Xeon).", "HSE06 single point with a search for lower states in our DFT code, 4 runs (285 to 286 atoms): 611 to 1,440 s each on 32 vCPUs (AMD EPYC, Intel Xeon).", "HSE06 relaxation in our DFT code, 11 runs (285 to 286 atoms): 20 to 63 s each on one H100.", "HSE06 single point with a search for lower states in our DFT code, 5 runs (285 to 286 atoms): 72 to 123 s each on one H100.", "HISS single point with a search for lower states in our DFT code, 5 runs (285 to 286 atoms): 87 to 168 s each on one H100.", "HISS single point with a search for lower states in our DFT code (285 atoms): 607 s on 32 vCPUs (AMD EPYC).", "TASK single point with a search for lower states in our DFT code, 5 runs (285 to 286 atoms): 20 to 31 s each on one H100.", "TASK single point with a search for lower states in our DFT code (285 atoms): 132 s on 16 vCPUs (AMD EPYC).", "r²SCAN displacements of hydrogen in our DFT code (286 atoms): 659 s on 16 vCPUs (Intel Xeon 6975P-C).", "HSE06 relaxation in our DFT code (286 atoms): 382 s on 32 vCPUs (AMD EPYC)."]}